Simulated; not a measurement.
{"formula": "Sm2Ti2O5S2", "space_group": "I4/mmm", "property": "relaxed structure and formation energy", "method": {"name": "r²SCAN", "program": "our DFT code", "known_error": "On compounds of trivalent lanthanides with 4f in the core in our tests, it missed measured volumes by 1.5% and five formation enthalpies by 0.1 eV per atom on average. Its competing phases and elements may have used any of our builds. Put on one zero, their energies agreed within 0.13 meV per atom in nine of ten, but about one magnetic run in fifty ended in another state."}, "notes": ["A learned potential took the relaxation's first steps, and DFT finished it. No distortion of lower symmetry was looked for, except any that an order of spins or orbitals brings, so the crystal may be unstable against one.", "The hull is built from a list of measured and predicted phases of these elements, in the same method. Most of those were relaxed by a learned potential and then loosely by DFT, which in a few left the potential's cell as it was.", "A label such as O1 counts that element's sites, in the structure's order.", "Our list of phases has no other structure of this formula, so none was compared.", "Sm is calculated as trivalent, with its 4f electrons held in the core, so their moment and levels are left out. Its PAW file is pslibrary's, regenerated with an added f projector that was set by agreement with VASP.", "Holding 4f in the core leaves false steps in formation energy from one lanthanide to the next. In our tests against measurement, and relative to La₂O₃, the sesquioxides in plain r²SCAN are bound too weakly by 0.4 eV for each Pr, 0.25 for Nd and 0.1 for Sm, and too strongly by up to 0.1 for Tb to Er and 0.2 for Tm. Gd's and Lu's, with 4f in the valence, are 0.15 and 0.2 too weak on that scale. The steps are smaller in alloys. The energy above the hull mostly cancels these steps. A frozen 4f shell overstates the lanthanides' contraction. In our r²SCAN tests against measured cells, insulators' volumes were typically 2% too large with Pr or Nd and 1 to 2% too small with Dy to Tm, against 0.5% too large with Y, La or Lu. Sm's empty 4f level may really lie below the conduction band, and narrow the gap.", "The gap in r²SCAN is typically 20 to 30% too narrow, by our tests."], "structure": {"cell": {"a": 3.816, "c": 23.136}, "sites": [["Sm", "4e", 0, 0, 0.3344], ["Ti", "4e", 0, 0, 0.0776], ["O", "2a", 0, 0, 0], ["O", "8g", 0, 0.5, 0.0972], ["S", "4e", 0, 0, 0.2038]], "relaxed_in": "r²SCAN", "before_relaxation": {"source": "a measured one from the Crystallography Open Database", "space_group": "I4/mmm", "cell": {"a": 3.819, "c": 22.964}, "sites": [["Sm", "4e", 0, 0, 0.3338], ["Ti", "4e", 0, 0, 0.0781], ["O", "2a", 0, 0, 0], ["O", "8g", 0, 0.5, 0.0975], ["S", "4e", 0, 0, 0.2037]]}}, "values": {"formation_energy_eV_per_atom": -3.192, "energy_above_hull_meV_per_atom": 0, "band_gap_eV": 1.15, "gap_is_direct": true, "least_direct_gap_eV": 1.15, "density_g_per_cm3": 5.33, "volume_Å3_per_atom": 15.31, "magnetic_order_without_4f_moments": "none", "dimensions_of_bonding": 3, "is_polar": false, "nearest_neighbours_Å": {"Ti–O": 1.8, "Sm–O": 2.48, "Sm–S": 2.84}, "neighbours": {"Sm": "4 O at 2.48 Å and 5 S (4 at 2.84 and 1 at 3.02 Å)", "Ti": "5 O (1 at 1.80 and 4 at 1.96 Å) and 1 S at 2.92 Å [TiO₅S octahedron, uneven bonds, angles 77 to 103°]", "O1": "2 Ti at 1.80 Å (180° apart)", "O2": "2 Ti at 1.96 Å (153° apart) and 2 Sm at 2.48 Å", "S": "5 Sm (4 at 2.84 and 1 at 3.02 Å) and 1 Ti at 2.92 Å"}, "shortest_distances_of_other_pairs_Å": {"Sm–Ti": 3.38, "Ti–Ti": 3.59, "Sm–Sm": 3.82}, "lowest_mixture_of_other_formulas": [{"formula": "Sm2Ti4O11", "space_group": "C2/c", "share_of_atoms": 0.515, "formation_energy_eV_per_atom": -3.527, "structure_is_by_analogy": true}, {"formula": "Sm2S3", "space_group": "Pnma", "share_of_atoms": 0.303, "formation_energy_eV_per_atom": -2.403, "structure_is_from": "the Materials Project"}, {"formula": "TiO2", "space_group": "I4_1/amd", "share_of_atoms": 0.182, "formation_energy_eV_per_atom": -3.326, "structure_is_from": "the Materials Project"}], "energy_above_that_mixture_meV_per_atom": -42}, "measured": ["Measured at an unlisted temperature: a = 3.819 Å and c = 22.964 Å (C. R. Acad. Sci. Paris, T. 1, Serie II 2, 93, 1999; COD 1009075). The relaxed volume is 0.6% larger. In the measured cell, the relaxed fractional coordinates put every atom within 0.02 Å of its measured place.", "Measured: band gap 2.13 eV.", "Measured: band gap 2.0 eV (approximate value).", "Measured: band gap 2.0 eV.", "Measured: volume 15.22 Å³/atom (diffraction)."], "notes_on_the_results": {"notes": ["Through its 4 O and 5 S, Sm shares faces with 4 Sm and 4 Ti, edges with 4 Sm, and corners with 4 Sm and 1 Ti. Through its 5 O and 1 S, Ti shares faces with 4 Sm, and corners with 1 Sm and 5 Ti (Ti–O–Ti 153 to 180°).", "The formation energy is relative to rhombohedral Sm, ω-Ti (lower in r²SCAN than its usual form), O₂ molecules and orthorhombic S₈.", "The TiO₂ in the mixture lies 14 meV per atom below its usual form, which is in space group P4_2/mnm (COD 9001681).", "The relaxed crystal is itself among the listed phases, one from the Materials Project, and the Materials Project or the COD lists a sample in its space group.", "No moments survive from a start with parallel spins.", "The band gap is direct, at Γ."]}, "run_times": {"relaxation_and_ground_state": ["Our DFT code, r²SCAN single point, 2 runs (11 atoms): 10 s (49 k-points, spin-polarised) and 10 s (256 k-points) on 4 vCPUs (AMD EPYC).", "Our DFT code, r²SCAN relaxation (11 atoms, 49 k-points, 6 steps): 11 s on 4 vCPUs (AMD EPYC).", "Our DFT code, r²SCAN single point with band energies, 5 runs (11 atoms, 49 k-points): from 6 s (bands at 7 k-points) to 8 s (bands at 14 k-points) on 4 vCPUs (AMD EPYC), summing to 34 s.", "Together these used 4.3 vCPU-minutes."]}}